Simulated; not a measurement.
{"formula": "CrMnCoGa", "space_group": "F-43m", "property": "magnetic ground state among collinear orders", "method": {"name": "r²SCAN", "program": "dft", "known_error": "On metals of V to Ni other than oxides and halides in our tests, it told rightly whether a magnet has a net moment or is an antiferromagnet in 82 of 96, made strong magnets' net moments 14% too large on average, and gave moments to 13 of 22 that have no magnetic order. Its competing phases and elements may have used any of our builds. Put on one zero, their energies agreed within 0.13 meV per atom in nine of ten, but about one magnetic run in fifty ended in another state."}, "notes": ["The moments are spins alone, and a site's is that within a sphere whose radius is about 0.4 of its atom's shortest bond.", "The polarisation is averaged over about 0.1 eV.", "Moments that are too large can reverse the polarisation's sign, as they do in iron.", "In our tests r²SCAN made most magnetic metals' net moments too large, a few by over half. A weak moment can be several times too large, and even a large one may not be real."], "caution": "Some of these results are doubtful; see the notes after them.", "values": {"magnetic_order": "ferrimagnetic", "kind_of_order_is_decided_in_this_method": true, "net_moment_μB_per_formula_unit": 1.11, "magnetisation_T": 0.25, "site_moments_μB": {"Cr": -3.06, "Mn": 3.41, "Co": 1.14}, "spin_polarisation_at_fermi_level_percent": 62, "list_of_orders": [{"order": "the ground state's order (spins opposed in all of the Cr–Mn pairs at 2.54 Å and all of the Co–Cr pairs at 2.93 Å)", "energy_meV_per_magnetic_atom": -342}, {"order": "spins opposed in 3/4 of the Cr–Mn pairs at 2.54 Å and half of the Co–Cr pairs at 2.93 Å", "energy_meV_per_magnetic_atom": -168}, {"order": "spins opposed in half of the Cr–Mn pairs at 2.54 Å and 1/3 of the Co–Cr pairs at 2.93 Å", "energy_meV_per_magnetic_atom": -47}, {"order": "parallel spins", "energy_meV_per_magnetic_atom": 0}]}, "structure": {"cell": {"a": 5.902}, "sites": [["Cr", "4a", 0, 0, 0], ["Mn", "4c", 0.25, 0.25, 0.25], ["Co", "4b", 0.5, 0.5, 0.5], ["Ga", "4d", 0.75, 0.75, 0.75]], "relaxed_in": "r²SCAN", "starting_structure": "a calculated one from the Alexandria database"}, "ground_state": {"method": "r²SCAN", "program": "dft", "energy_above_hull_meV_per_atom": 0}, "notes_on_the_results": {"notes": ["By their coarse meshes of k-points, the list's energies can be several meV off.", "Spins are opposed in all of the Cr–Mn pairs at 2.56 Å and in all of the Co–Cr pairs at 2.95 Å.", "This is the lowest state found from ten collinear starts. The list's distances and energies, per Cr or Mn or Co atom, are from rougher runs with fewer k-points, on the structure relaxed from parallel spins. With the two compared states relaxed and with the full k-points, this state lies 341 meV per Cr or Mn or Co atom below parallel spins. The list leaves out further states, from −47 up."]}}